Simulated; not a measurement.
{"formula": "TiCuGa", "space_group": "Imma", "property": "optical response and colour of a metal", "method": {"name": "r²SCAN", "program": "dft", "known_error": "In our tests on 21 metals, its reflectance near 633 nm missed the measured one by 4 percentage points in the median, but by 19 to 28 in copper, TiN and AuAl₂, and in an earlier test by 38 in VN."}, "notes": ["The spectrum is that of independent particles, without local fields or spin–orbit coupling. The free electrons' damping isn't calculated, but taken as 0.1 eV. The transitions between bands are smeared by 0.1 eV, and their lifetimes, which would smooth peaks and dips, are left out.", "A reflectance is a flat surface's at normal incidence, and the colour is that of its mirror reflection in daylight. They and ε are means over polarisations. The film is free-standing and has that mean ε, and the sunlight is AM1.5G. The sphere is far smaller than the wavelength, and a value for a range is a mean over photon energy.", "r²SCAN puts the filled d bands of Cu too high, so any transitions from them begin too low, in a true metal by some tenths of an eV. These are the figures of the magnetic order that is given, and can change much with that order. The plasma energy and colour can be far off if the moments are false.", "The lowest plasmon is taken as the first energy at which ε₁ rises through zero with an ε₂ under 2, or under 5 if that zero is sharp. The strongest peak of energy loss can lie far higher. Over 8 eV ε₁ often grazes zero, so the plasmon can be many eV wide, and another zero could have counted. Its energy hasn't been tested against measurement.", "The remaining notes are on the crystal's structure and ground state.", "r²SCAN can give a metal moments that are too large, or that the real one lacks, and can choose the wrong order."], "structure": {"cell": {"a": 4.907, "b": 5.041, "c": 6.909}, "sites": [["Ti", "4e", 0, 0.25, 0.6266], ["Cu", "4c", 0.25, 0.25, 0.25], ["Ga", "4a", 0, 0, 0]], "relaxed_in": "r²SCAN", "starting_structure": "a calculated one from the Alexandria database"}, "values": {"unscreened_plasma_energy_of_free_electrons_eV": 4.12, "least_unscreened_plasma_energy_over_polarisations_eV": 3.74, "polarisation_of_plasmon_and_onset": "along b", "lowest_plasmon_eV": 15.91, "interband_onset_eV": null, "reflectance_percent": {"450 nm": 45, "550 nm": 51, "633 nm": 54, "650 nm": 55}, "permittivity_at_633_nm": {"ε1": -2.2, "ε2": 17}, "interband_ε2": {"0.5 eV": 50, "0.75 eV": 43, "1 eV": 37, "1.25 eV": 29, "1.5 eV": 22, "2 eV": 17, "3 eV": 11, "5 eV": 13}, "plasmonic_quality_−ε1/ε2_at_633_nm": 0.13, "colour_CIELAB": {"L*": 76, "a*": 1, "b*": 6, "C*": 6}, "sunlight_absorbed_by_an_opaque_piece_percent": 43, "daylight_through_a_10_nm_film_percent": 29, "width_of_hyperbolic_range_eV": 0.0, "absorption_of_a_small_sphere_in_water_um2_per_um3": {"400 to 700 nm": 18, "700 to 1350 nm": 5.6}, "mean_interband_ε2_from_800_to_2500_nm": 36}, "ground_state": {"method": "r²SCAN", "program": "dft", "energy_above_hull_meV_per_atom": 0, "magnetic_order": "ferromagnetic"}, "notes_on_the_results": {"notes": ["The free electrons' plasma energy is 4.12 eV (3.7 along a, 4.6 along b and 4.0 along c). The plasmon is given for light polarised along b, where the crystal conducts best. That polarisation's ε₁ first rises through zero at 3.15 eV, but with an ε₂ of 9.2 that is too damped to count as a plasmon. The lowest zero that is sharp, or has little loss, is the plasmon at 15.91 eV.", "Up to 8 eV, the mean ε₂ of the transitions between bands has a local peak of 13 at 4.9 eV. For light polarised along b, the ε₂ of the transitions between bands is already over 1 at 0.3 eV, the lowest energy that is looked at, so no onset is given. A clear window, in which it stays under 1 just above the plasmon, is looked for only where the plasmon lies under 5 eV.", "At 633 nm, depending on the polarisation, it reflects 53% along a, 58% along b and 52% along c, a contrast of 6 points.", "The absorption of a small sphere of it in water has no strong, clear peak between 0.5 and 5 eV, but rises to 40 μm² per μm³ by 5 eV. The sphere's plasmon needs ε₁ near −3.5 and a small ε₂.", "From 2.21 eV to 3.14 eV, ε₁ is negative for one polarisation and positive for another, and that is the widest of several such stretches. But to count as hyperbolic it has to be larger in size than ε₂ in both, and no such range is 0.05 eV wide. Within that stretch it comes nearest at 2.54 eV, where ε is 1.2 + 13i along a, −1.2 + 13i along b and −0.24 + 13i along c."]}, "run_times": {"this_property": ["r²SCAN single point with independent-particle optics (6 atoms, 1,024 k-points, 83 bands, k·p interpolation between the k-points, spin-polarised): 1.9 min on 4 vCPUs (Intel Xeon)."]}}